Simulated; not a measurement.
{"formula": "CaBiBS4", "space_group": "C2/m", "property": "relaxed structure and formation energy", "method": {"name": "r²SCAN+rVV10", "program": "dft", "known_error": "On layered crystals in our tests, it missed measured formation enthalpies by 0.08 eV per atom and volumes by 1.9% on average. Its competing phases and elements may have used any of our builds. Put on one zero, their energies agreed within 0.13 meV per atom in nine of ten, but about one magnetic run in fifty ended in another state."}, "notes": ["A learned potential took the relaxation's first steps, and DFT finished it. No distortion of lower symmetry was looked for, except any that an order of spins or orbitals brings, so the crystal may be unstable against one.", "The values with spin–orbit coupling rest on a further run, with no atom moved. All the others leave it out. In our tests on four compounds of Pb, formation energies lay 0.12 eV per atom below measured enthalpies on average without the coupling, and 0.03 below with it.", "The hull is built from a list of measured and predicted phases of these elements, in the same method. Most of those were relaxed by a learned potential and then loosely by DFT, which in a few left the potential's cell as it was.", "Without spin–orbit coupling, which lowers free atoms of Tl, Pb, Bi and Po, the cohesive energy is too high.", "A label such as S1 counts that element's sites, in the structure's order.", "Our list of phases has no other structure of this formula, so none was compared.", "With spin–orbit coupling a gap in r²SCAN+rVV10 is usually too narrow, so it needn't be nearer the real one than the gap without."], "caution": "Some of these results are doubtful; see the notes after them.", "structure": {"cell": {"a": 12.915, "b": 6.147, "c": 8.519, "beta": 107.36}, "sites": [["Ca", "4i", 0.186, 0, 0.1175], ["Bi", "4i", 0.4789, 0, 0.2543], ["B", "4i", 0.1045, 0, 0.6849], ["S", "4i", 0.0121, 0, 0.8088], ["S", "4i", 0.347, 0, 0.9646], ["S", "8j", 0.15, 0.2532, 0.6228]], "relaxed_in": "r²SCAN+rVV10", "before_relaxation": {"source": "a calculated one from the Open Quantum Materials Database", "space_group": "C2/m", "cell": {"a": 13.105, "b": 6.18, "c": 8.685, "beta": 106.81}, "sites": [["Ca", "4i", 0.1868, 0, 0.116], ["Bi", "4i", 0.4756, 0, 0.2473], ["B", "4i", 0.105, 0, 0.6908], ["S", "4i", 0.0143, 0, 0.8146], ["S", "4i", 0.3459, 0, 0.9631], ["S", "8j", 0.1501, 0.2523, 0.6283]]}}, "values": {"formation_energy_eV_per_atom": -0.997, "energy_above_hull_meV_per_atom": 57, "cohesive_energy_eV_per_atom": 4.34, "band_gap_eV": 2.06, "gap_is_direct": true, "least_direct_gap_eV": 2.06, "density_g_per_cm3": 3.99, "volume_Å3_per_atom": 23.05, "magnetic_order": "none", "formation_energy_with_spin_orbit_eV_per_atom": -0.958, "band_gap_with_spin_orbit_eV": 1.92, "least_direct_gap_with_spin_orbit_eV": 1.98, "dimensions_of_bonding": 2, "is_polar": false, "nearest_neighbours_Å": {"B–S": 1.8, "Bi–S": 2.55, "Ca–S": 2.76}, "neighbours": {"Ca": "7 S at 2.76 to 3.15 Å [distorted CaS₇ pentagonal bipyramid]", "Bi": "6 S (3 at 2.55 to 2.68 and 3 at 3.13 to 3.32 Å) [2 more S at 3.59 Å]", "B": "3 S (2 at 1.80 and 1 at 1.81 Å)", "S1": "1 B at 1.81 Å, 2 Ca at 2.81 and 2.90 Å and 2 Bi at 3.13 Å", "S2": "2 Bi at 2.55 and 3.32 Å and 3 Ca (1 at 2.76 and 2 at 3.15 Å)", "S3": "1 B at 1.80 Å, 1 Bi at 2.68 Å and 1 Ca at 2.98 Å"}, "shortest_distances_of_other_pairs_Å": {"Bi–B": 3.35, "Ca–B": 3.52, "Ca–Bi": 3.61}, "lowest_mixture_of_other_formulas": [{"formula": "CaB2S4", "space_group": "Cccm", "share_of_atoms": 0.5, "formation_energy_eV_per_atom": -1.076, "structure_is_by_analogy": true}, {"formula": "Bi2S3", "space_group": "Pnma", "share_of_atoms": 0.357, "formation_energy_eV_per_atom": -0.454, "structure_is_from": "the Materials Project"}, {"formula": "CaS", "space_group": "Fm-3m", "share_of_atoms": 0.143, "formation_energy_eV_per_atom": -2.485, "structure_is_from": "the Materials Project"}], "energy_above_that_mixture_meV_per_atom": 57}, "notes_on_the_results": {"notes": ["In a separate calculation of its elastic constants at 0 K, a strain lowered the structure's energy, so it came out mechanically unstable. These values are for it undistorted.", "Through its 7 S, Ca shares a face with 1 Bi, edges with 3 Ca and 4 Bi, and corners with 2 Ca, 1 Bi and 4 B. Through its 6 S, Bi shares a face with 1 Ca, edges with 4 Ca, 1 Bi and 2 B, and corners with 1 Ca and 2 Bi (Bi–S–Bi 159°). Through its 3 S, B shares edges with 2 Bi, and corners with 4 Ca.", "The strongest bonds, judged by their lengths, form layers, and the shortest contact between those is B–B at 3.48 Å.", "The formation energy is relative to fcc Ca, rhombohedral Bi, α-rhombohedral B and orthorhombic S₈.", "No moments survive from a start with parallel spins.", "The band gap is direct, at the zone-boundary point k = (1, 0, 0). Here k is in the reciprocal axes of the conventional cell.", "Spin–orbit coupling narrows the gap in r²SCAN+rVV10 little, if at all. In our tests on such compounds of Pb, Bi or Po, that gap was typically 20 to 30% narrower than HSE06's, which may itself be too wide."]}, "run_times": {"relaxation_and_ground_state": ["The learned potential PET-MAD, first guess at the structure, which DFT may not use (14 atoms): 15 s on 4 vCPUs (Intel Xeon).", "r²SCAN+rVV10 single point, 2 runs (14 atoms, 30 k-points): 9 s and 18 s (spin-polarised) on 4 vCPUs (AMD EPYC).", "r²SCAN+rVV10 relaxation, 2 runs (14 atoms): 10 s (30 k-points, 9 steps) and 10 s (135 k-points, 2 steps) on 16 vCPUs (AMD EPYC).", "r²SCAN+rVV10 single point with band energies (14 atoms, 30 k-points, bands at 79 k-points): 10 s on 16 vCPUs (AMD EPYC).", "r²SCAN+rVV10 single point with band energies (14 atoms, 30 k-points, bands at 17 k-points): 13 s on 4 vCPUs (AMD EPYC).", "r²SCAN+rVV10+SOC single point with band energies, 2 runs (14 atoms, 30 k-points): 15 s (bands at 11 k-points) and 17 s (with a search for the band edges over many further k-points) on 16 vCPUs (AMD EPYC).", "Together these used 20 vCPU-minutes."]}}